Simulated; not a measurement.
{"formula": "Te2O3F2", "space_group": "P-1", "property": "lattice thermal conductivity", "of": {"temperature_K": 600}, "method": {"name": "the phonons' Boltzmann equation with three-phonon, four-phonon and isotope scattering, and wave-like tunnelling between branches, on forces from r²SCAN+rVV10", "program": "The DFT code, phono3py 4.13 and FourPhonon 1.3, with our own scripts for the force constants", "known_error": "Our test against measurement left out runs that failed such a check."}, "notes": ["The crystal is taken as perfectly ordered, and any mixing of its elements on one kind of site, as in a solid solution, would usually lower the conductivity, and greatly if their masses differ widely.", "An element's sites are numbered in the order in which the structure lists them.", "Wavevectors q are in the reciprocal axes of the conventional cell.", "The values leave out spin–orbit coupling.", "The remaining notes are on the crystal's structure and ground state.", "The gap in r²SCAN+rVV10 is typically 20 to 30% too narrow, by our tests."], "caution": "Some of these results are doubtful; see the notes after them.", "values": {"conductivity_W_per_m_K": null}, "structure": {"cell": {"a": 5.073, "b": 6.225, "c": 6.821, "alpha": 98.32, "beta": 110.6, "gamma": 92.58}, "sites": [["Te", "2i", 0.1189, 0.4026, 0.2151], ["Te", "2i", 0.364, 0.0279, 0.7552], ["O", "2i", 0.0104, 0.8726, 0.7044], ["O", "2i", 0.14, 0.6838, 0.0665], ["O", "2i", 0.3874, 0.1504, 0.0699], ["F", "2i", 0.1762, 0.4606, 0.708], ["F", "2i", 0.3897, 0.8019, 0.5224]], "relaxed_in": "r²SCAN+rVV10", "starting_structure": "a calculated one from the Materials Project"}, "ground_state": {"method": "r²SCAN+rVV10", "program": "dft", "energy_above_hull_meV_per_atom": 0, "magnetic_order": "none"}, "notes_on_the_results": {"notes": ["The conductivity isn't settled, since much of the heat would pass by tunnelling between modes, which this method overestimates in a crystal of weakly bound layers, chains or molecules.", "The solution itself came to 1.59 W/(m K), as a mean over directions. That and the figures below may be far off, and count as no values. The force constants were fitted to the forces in 142 randomly displaced supercells, with Born charges found by perturbation theory with r²SCAN.", "By direction, the solution came to 1.60 W/(m K) along a, 1.87 along b and 1.60 along c, and its principal values are 1.09, 1.64 and 2.06. The lowest lies 32° from the normal to a and b. The lowest isn't settled, since much of it is tunnelling between modes, which this method overestimates across weakly bound layers or chains.", "The heat capacity is 2.74 MJ/(m³ K). In displacements as large as classical thermal motion's, the cubic forces are 20% of the harmonic ones. The strongest bonds set that figure, which says little of a loosely held atom. Over all the modes, most of which carry little heat, the phonons' widths are on average 5.0% of their frequencies. Four-phonon collisions make 11% of the scattering of those that carry the heat.", "Half of the heat is carried by phonons below 46 cm⁻¹, and nine tenths below 350, in a spectrum that reaches 790. Half is carried by free paths of over 8.3 nm, in modes that hold 1.4% of the heat capacity. Half is carried by phonons that are faster than 2.1 km/s, and half by those that live longer than 3.9 ps. These medians follow whichever modes still carry the heat, so more scattering can raise them.", "By frequency, in steps of 100 cm⁻¹ from zero, the shares of the heat are 79, 7, 3, 3, 2 and 2%, with 5% above 600. By branch, counted from the lowest at each wavevector, the first 6 carry 25, 26, 22, 3, 2 and 1%, and the other 36 together 21%.", "These are the 8 modes with the largest shares of the heat on this mesh of 567 wavevectors, each with its number of equivalent wavevectors, its frequency, speed and lifetime, and their joint share: branch 3 at q = (0, 1/9, 0), ×2, 21 cm⁻¹, 3.5 km/s, 17 ps, 1.9%; branch 2 at q = (0, 1/9, 0), ×2, 15 cm⁻¹, 2.8 km/s, 24 ps, 1.6%; branch 3 at q = (0, 0, 1/7), ×2, 27 cm⁻¹, 3.6 km/s, 10 ps, 1.5%; branch 3 at q = (1/9, 0, −1/7), ×2, 32 cm⁻¹, 3.6 km/s, 9.2 ps, 1.4%; branch 2 at q = (0, 0, 1/7), ×2, 16 cm⁻¹, 2.5 km/s, 18 ps, 1.3%; branch 3 at q = (1/9, 0, 0), ×2, 23 cm⁻¹, 3.0 km/s, 12 ps, 1.3%; branch 3 at q = (0, 1/9, −1/7), ×2, 29 cm⁻¹, 3.4 km/s, 9.1 ps, 1.1%; branch 2 at q = (1/9, 0, 0), ×2, 17 cm⁻¹, 2.4 km/s, 15 ps, 1.1%. The modes nearest Γ also stand for the longer waves that the mesh misses, so their shares, and those of the lowest frequencies, depend on the mesh.", "It would be 11% higher without four-phonon scattering, the same with one isotope of each element, and 1% higher by relaxation times. Tunnelling between modes gives 24% of it, or 0.38 W/(m K), which is left out of the shares of the heat above. Our own correction for the longest sound waves, which phono3py's mesh samples poorly, gives 8% of the conductivity. In grains of 100 nm, whose walls scatter every phonon, it is 1.44 W/(m K), or 91% as much. Of the heat in those grains, tunnelling aside, half is carried below 50 cm⁻¹ and nine tenths below 391, and the lowest three branches carry 69%. Tunnelling isn't calculated again for the mean values without four-phonon scattering, with one isotope of each element and in grains, but is held at 0.38 W/(m K).", "By the fitted force constants, the lowest optical mode at Γ is 78 cm⁻¹, with 90% of its kinetic energy on Te (52% on Te1 and 38% on Te2); and the lowest mode of the waves that double the cell, at q = (0, 0, 1/2), is 34 cm⁻¹, with 77% of its kinetic energy on Te (39% on Te2 and 38% on Te1) and 16% on O. Under 40 cm⁻¹ the fit can be off by tens of cm⁻¹, and can hide a weak instability.", "At 600 K its phonons are strongly damped. Heat then also shifts their frequencies, which is left out, and can change the value by a third or more.", "A separate calculation of its harmonic spectrum, by frozen waves, found no imaginary mode at its own wavevectors."]}, "run_times": {"this_property": ["Drawing of randomly displaced supercells: 2 s on 4 vCPUs (Intel Xeon).", "r²SCAN+rVV10 single point, 124 runs: from 6 s (56 atoms, 4 k-points) to 25 s (56 atoms, 2×2×2 k-mesh) on 16 vCPUs (AMD EPYC), summing to 22 min.", "r²SCAN+rVV10 single point, 22 runs: from 12 s (42 atoms, 4 k-points) to 18 s (42 atoms, 6 k-points) on 4 vCPUs (AMD EPYC), summing to 5.7 min.", "r²SCAN DFPT permittivity and Born charges with their ground state (14 atoms, 48 k-points, further k-points of its own for the field's response): 13 s on 16 vCPUs (AMD EPYC).", "phono3py and FourPhonon, phonon Boltzmann transport with three-phonon scattering and randomly sampled four-phonon processes, after a fit of force constants to given forces (14 atoms, 567 three-phonon q-points): 10 min on 16 vCPUs (AMD EPYC).", "Together these used 9.0 vCPU-hours."]}}